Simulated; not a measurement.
{"formula": "La6As5F", "space_group": "C2/m", "property": "Bader charges", "method": {"name": "r²SCAN+rVV10, with Bader's analysis of the density", "program": "our DFT code", "known_error": "In our tests on over 100 crystals, our DFT code's and VASP's mean charges of an element differed by 0.01 e in the median, and by about 0.3 e at most, in perchlorates, where our DFT code's match a calculation with all the electrons."}, "notes": ["A Bader charge is not an oxidation state: in a salt it's usually smaller, and in an alloy it also counts how the atoms share the space.", "Our own script averages the atoms' charges, and gives any maximum of the density on a bond between two like atoms of a non-metal or metalloid to those atoms.", "Electrons between the atoms, as in an electride, count as an atom's unless the density has a maximum there."], "structure": {"cell": {"a": 7.43, "b": 12.86, "c": 7.43, "beta": 109.55}, "sites": [["La", "4i", 0.2494, 0, 0.7524], ["La", "8j", 0.2503, 0.1666, 0.2507], ["As", "2a", 0, 0, 0], ["As", "4g", 0, 0.3315, 0], ["As", "4h", 0, 0.1665, 0.5], ["F", "2d", 0, 0.5, 0.5]], "relaxed_in": "r²SCAN+rVV10", "starting_structure": "a calculated one from the Alexandria database"}, "values": {"mean_charges_e": {"La": 1.61, "As": -1.75, "F": -0.9}, "mean_basin_volumes_Å3": {"La": 23.8, "As": 34.7, "F": 18.2}}, "ground_state": {"method": "r²SCAN+rVV10", "program": "our DFT code", "energy_above_hull_meV_per_atom": 41, "magnetic_order": "none"}, "run_times": {"this_property": ["Our DFT code, r²SCAN+rVV10 single point with Bader charges (12 atoms, 256 k-points): 26 s on 16 vCPUs (AMD EPYC)."]}}